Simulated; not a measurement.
{"formula": "Tl2BiAuCl6", "space_group": "P1", "property": "Mössbauer parameters", "of": {"nucleus": "197Au"}, "method": {"name": "r²SCAN+rVV10", "program": "dft", "known_error": "Those of linear gold(I) were 11 to 38% too small, and those of square-planar gold(III) up to 1.9 mm/s off, most of all where the measured one is near zero."}, "notes": ["Spin–orbit coupling is left out, which can move the gradients at and beside Tl, Bi and Au. In our tests it moved some heavy elements' by next to nothing, and Bi's in Bi₂Se₃ by over half.", "The remaining notes are on the crystal's structure and ground state.", "Without spin–orbit coupling, the gap in r²SCAN+rVV10 of a compound of Pb, Bi or Po can be far wider than the real one, as it is in PbTe and Bi₂Te₃.", "With spin–orbit coupling a gap in r²SCAN+rVV10 is usually too narrow, so it needn't be nearer the real one than the gap without."], "caution": "The crystal's structure or ground state is in some doubt; see the notes after the results.", "structure": {"cell": {"a": 7.397, "b": 7.154, "c": 7.518, "alpha": 84.6, "beta": 119.62, "gamma": 120.92}, "sites": [["Tl", "1a", 0, 0, 0], ["Tl", "1a", 0.0989, 0.5302, 0.5975], ["Bi", "1a", 0.5791, 0.7577, 0.3284], ["Au", "1a", 0.3461, 0.2494, 0.8065], ["Cl", "1a", 0.1017, 1.0299, 0.4764], ["Cl", "1a", 0.1078, 0.4886, 0.1589], ["Cl", "1a", 0.5261, 0.927, -0.0195], ["Cl", "1a", 0.6139, 0.4533, 0.1449], ["Cl", "1a", 0.6289, 0.056, 0.5515], ["Cl", "1a", 0.7162, 0.5787, 0.6647]], "relaxed_in": "r²SCAN+rVV10", "starting_structure": "a calculated one from the Alexandria database"}, "values": {"sites": {"Au": {"isomer_shift_mm_per_s": null, "quadrupole_splitting_mm_per_s": -3.66, "Vzz_1e21_V_per_m2": -34.2, "asymmetry": 0.2, "Vzz_axis": "towards a neighbouring Cl"}}}, "ground_state": {"method": "r²SCAN+rVV10", "program": "dft", "energy_above_hull_meV_per_atom": 64, "magnetic_order": "none"}, "notes_on_the_results": {"notes": ["The parameters are for atoms at rest. Velocities are for the γ ray of 77.3 keV. The splitting has the sign of eQVzz, for the ground level's tabulated quadrupole moment Q of +547 mb (Stone, IAEA, INDC(NDS)-0833, 2021).", "At Au the isomer shift comes out as −0.32 mm/s.", "By Löwdin's projections in the DFT code, Au's d orbitals hold 9.65 electrons, and dxy + dx²−y² − (dxz + dyz)/2 − dz² is +0.23, with z along the axis of Vzz. These counts move charge from anions to cations, so they compare only between sites with like neighbours, and to about 0.03 electron. A positive imbalance makes Vzz more positive, but uneven p orbitals, which aren't counted, often outweigh it.", "The isomer shift is against a source in Pt, from the density at the nucleus by a straight line that is fitted to the measured shifts of 12 sites. It misses those by nearly a fifth of their range, so the shift isn't given as a value.", "The remaining notes are on the crystal's structure and ground state.", "The crystal's relaxation moved far from the starting structure."]}, "run_times": {"this_property": ["r²SCAN+rVV10 single point with electric field gradients (10 atoms, 150 k-points): 62 s on 4 vCPUs (Intel Xeon).", "r²SCAN+rVV10 single point (10 atoms, 150 k-points): 29 s on 16 vCPUs (Intel Xeon).", "Together these used 12 vCPU-minutes."]}}